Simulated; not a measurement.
{"formula": "MnSeO4", "space_group": "Cmcm", "property": "magnetocrystalline anisotropy and orbital moments", "method": {"name": "r²SCAN with spin–orbit coupling, in the projected form, by second variation, without the spins' canting", "program": "dft", "known_error": "On insulators with first-row d³ or high-spin d⁵ ions in our tests, it missed the measured anisotropy by up to 0.35 meV per magnetic atom. On eight of those in the DFT code, second variation missed by up to 0.13 meV, which was half of that crystal's measured value, and gave the wrong sign for one with a tiny anisotropy. r²SCAN has no unique form for spins that can tilt. On 60 random magnets with small cells, in the DFT code but with older PAW data and coarser k-meshes, the spin–orbit part in its multicollinear form, which we trust less, differed from the projected form's by a median of 21%, and had the other sign for 6."}, "notes": ["Spin–orbit coupling is added to the collinear state by second variation. In r²SCAN the spin moments within atomic spheres are Mn ±4.18 μB. This calculation leaves out the U, so its moments and gap differ from the ground state's. Without spin–orbit coupling, and on a rough k-mesh, the gap is about 2.0 eV.", "The anisotropy is for 0 K, and includes the dipolar energy.", "The remaining notes are on the crystal's structure and ground state.", "In our tests on oxides of divalent Mn or Ni, the gap in r²SCAN with a U was mostly too narrow, by up to 1.8 eV.", "r²SCAN+U can choose the wrong magnetic order, or give one to a crystal that really has none."], "caution": "Some of these results are doubtful; see the notes after them.", "structure": {"cell": {"a": 5.565, "b": 8.361, "c": 6.816}, "sites": [["Mn", "4a", 0, 0, 0], ["Se", "4c", 0, 0.3539, 0.25], ["O", "8f", 0, 0.2485, 0.0489], ["O", "8g", 0.2436, 0.4706, 0.25]], "relaxed_in": "r²SCAN+U (U = 1.7 eV on Mn)", "starting_structure": "a calculated one from the Materials Project"}, "values": {"anisotropy_constant_MJ_per_m3": 0.076, "anisotropy_energy_meV_per_magnetic_atom": 0.037, "easy_axis": "b", "hard_axis": "c", "direction_is_clear_of_the_known_error": false}, "ground_state": {"method": "r²SCAN+U", "program": "dft", "energy_above_hull_meV_per_atom": 60, "magnetic_order": "antiferromagnetic"}, "notes_on_the_results": {"notes": ["In the calculated order, spins are opposed in all of the Mn–Mn pairs at 3.41 Å. The real crystal's pattern can be another.", "The easiest direction comes out as b. Spins along a cost 0.0375 meV per magnetic atom more, and along c, the hardest, 0.1017. The barrier between the first two is K = 0.076 MJ/m³. K is less than semilocal functionals usually miss by in an insulator, so which direction is easier isn't settled.", "In meV per magnetic atom, the energy along a less that along b is made of +0.0285 from spin–orbit coupling in second variation and +0.0090 from the dipolar fields between the atoms (without a sample's shape). Half the change in each element's spin–orbit energy is Mn +0.0161, Se +0.0139, O −0.0010. That splits what two elements cause together equally between them, and would add up to the first part if second order were exact.", "Orbital moments projected on orthogonalised (Löwdin) atomic orbitals are all under 0.002 μB.", "The dipolar part is summed over the spin density of the run without spin–orbit coupling. It leaves out each atom's field on itself, taking an atom to be all the points that lie nearest to it. With touching spheres as the atoms, it would be −0.0028 meV per magnetic atom, in place of +0.0090.", "In its projected form, r²SCAN sees the spin density only along the direction that is being tested, so a tilt of the spins away from that direction has no exchange field. Symmetry lets the spins cant when they lie along some of these directions. The projected form leaves out the energy of that canting, which can exceed the whole anisotropy, and reverse its sign. Second variation in the multicollinear form, which includes canting but can also give an ion a false anisotropy, above all one of spin ½, would make the whole energy along a less that along b +0.049 meV per magnetic atom, in place of +0.037.", "The finest k-mesh has 512 points, with a smearing of 0.05 eV. The directions are compared by their free energies at that smearing. The PAW data and the cutoff, of 594 eV, are the defaults of the DFT code."]}, "run_times": {"this_property": ["r²SCAN single point (12 atoms, 64 k-points, spin-polarised): 16 s on 4 vCPUs (Intel Xeon).", "NumPy and SciPy, dipolar sum over the spin density: 8 s on 4 vCPUs (Intel Xeon).", "r²SCAN single point with force-theorem magnetic anisotropy, continued from the converged state, 3 runs (12 atoms, 64 k-points, spin-polarised): from 37 s to 2.5 min (512-point k-mesh for the non-self-consistent bands) on 4 vCPUs (Intel Xeon), summing to 5.1 min.", "Together these used 22 vCPU-minutes."]}}